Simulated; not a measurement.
{"formula": "BaAg2Zn5", "space_group": "Immm", "property": "electric field gradients and quadrupole couplings", "method": {"name": "r²SCAN", "program": "dft", "known_error": "In our tests on 74 crystals, 83 quadrupole couplings of various elements lay typically 10% from the measured ones, and within 25% four times in five, though small ones can be far off."}, "notes": ["The gradients are for atoms at rest. Vzz is the tensor's principal value of largest size. A coupling is the size of eQVzz/h, for the isotope's tabulated quadrupole moment Q (Stone, IAEA, INDC(NDS)-0833, 2021). A site's number counts its element's sites in the structure's order."], "caution": "Some of these results are doubtful; see the notes after them.", "values": {"sites": {"Ba": {"Vzz_1e21_V_per_m2": -6.83, "asymmetry": 0.71, "isotope": "137Ba", "quadrupole_coupling_size_MHz": 39.0, "highest_NQR_line_MHz": 21.0}, "Ag": {"Vzz_1e21_V_per_m2": -2.14, "asymmetry": 0.01}, "Zn1": {"Vzz_1e21_V_per_m2": -4.78, "asymmetry": 0.84, "Vzz_axis": "along c (towards a neighbouring Ag)", "isotope": "67Zn", "quadrupole_coupling_size_MHz": 14.1, "highest_NQR_line_MHz": 3.82}, "Zn2": {"Vzz_1e21_V_per_m2": -2.91, "asymmetry": 0.0, "Vzz_axis": "at 13° to its shortest bond (to Zn)", "isotope": "67Zn", "quadrupole_coupling_size_MHz": 8.6, "highest_NQR_line_MHz": 2.58}}}, "structure": {"cell": {"a": 4.331, "b": 7.248, "c": 10.314}, "sites": [["Ba", "2a", 0, 0, 0], ["Ag", "4j", 0.5, 0, 0.2549], ["Zn", "2d", 0.5, 0, 0.5], ["Zn", "8l", 0, 0.1772, 0.3647]], "relaxed_in": "r²SCAN", "starting_structure": "a calculated one from the Alexandria database"}, "ground_state": {"method": "r²SCAN", "program": "dft", "energy_above_hull_meV_per_atom": 127, "magnetic_order": "none"}, "notes_on_the_results": {"notes": ["At Ba and Ag, a coarser mesh of k-points may change the gradient by up to a quarter, or by 0.04 × 10²¹ V/m² where it is small.", "Where the asymmetry is near 1, Vzz's sign and axis say little."]}, "run_times": {"this_property": ["r²SCAN single point with electric field gradients, 2 runs (8 atoms): 14 s (1,215 k-points) and 21 s (2,400 k-points) on 16 vCPUs (Intel Xeon)."]}}